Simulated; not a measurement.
{"formula": "CrTiSbO6", "space_group": "P4_2nm", "property": "relaxed structure and formation energy", "method": {"name": "r²SCAN+U (U = 1 eV on Cr and 1.4 eV on Ti)", "program": "dft", "known_error": "On oxides and halides with a U in our tests, it missed measured formation enthalpies by 0.03 eV per atom and volumes by 1% on average. Its competing phases and elements may have used any of our builds. Put on one zero, their energies agreed within 0.13 meV per atom in nine of ten, but about one magnetic run in fifty ended in another state."}, "notes": ["A learned potential took the relaxation's first steps, and DFT finished it. No distortion of lower symmetry was looked for, except any that an order of spins or orbitals brings, so the crystal may be unstable against one.", "The values with spin–orbit coupling rest on a further run, with no atom moved and the spins started along c. All the others leave it out.", "The hull is built from a list of measured and predicted phases of these elements, in the same method. Most of those were relaxed by a learned potential and then loosely by DFT, which in a few left the potential's cell as it was.", "The energies of the metals with a U, and of O₂, F₂ and Cl₂, each have a shift that is fitted to measured formation enthalpies.", "A label such as O1 counts that element's sites, in the structure's order.", "The formation energy is relative to Cr's fitted energy, Ti's fitted energy, rhombohedral Sb and O₂'s fitted energy.", "Our list of phases has no other structure of this formula, so none was compared.", "The relaxed crystal is itself among the listed phases, one from the Materials Project.", "Its gap is called direct or indirect in the zone of the magnetic cell, which is twice as large as the crystal's primitive cell and folds its bands.", "In our tests on oxides, the gap in r²SCAN with a U missed measured ones by 0.5 eV on average, and was about as often too wide as too narrow.", "r²SCAN+U can choose the wrong magnetic order, or give one to a crystal that really has none."], "structure": {"cell": {"a": 4.607, "c": 9.083}, "sites": [["Cr", "2a", 0, 0, 0], ["Ti", "2a", 0, 0, 0.3299], ["Sb", "2a", 0, 0, 0.6663], ["O", "4c", 0.1941, 0.1941, 0.4986], ["O", "4c", 0.1945, 0.1945, 0.1693], ["O", "4c", 0.1961, 0.1961, 0.8324]], "relaxed_in": "r²SCAN+U (U = 1 eV on Cr and 1.4 eV on Ti)", "before_relaxation": {"source": "a calculated one from the Materials Project", "space_group": "P4_2nm", "cell": {"a": 4.676, "c": 9.183}, "sites": [["Cr", "2a", 0, 0, 0], ["Ti", "2a", 0, 0, 0.3287], ["Sb", "2a", 0, 0, 0.6662], ["O", "4c", 0.1925, 0.1925, 0.4979], ["O", "4c", 0.1939, 0.1939, 0.1711], ["O", "4c", 0.1966, 0.1966, 0.8321]]}}, "values": {"formation_energy_eV_per_atom": -2.429, "energy_above_hull_meV_per_atom": 2, "band_gap_eV": 2.13, "gap_is_direct": true, "least_direct_gap_eV": 2.13, "density_g_per_cm3": 5.47, "volume_Å3_per_atom": 10.71, "magnetic_order": "antiferromagnetic", "kind_of_order_is_decided_in_this_method": true, "net_moment_μB_per_formula_unit": 0.0, "formation_energy_with_spin_orbit_eV_per_atom": -2.425, "band_gap_with_spin_orbit_eV": 2.13, "dimensions_of_bonding": 3, "is_polar": true, "nearest_neighbours_Å": {"Ti–O": 1.93, "Sb–O": 1.98, "Cr–O": 1.99}, "neighbours": {"Cr": "6 O at 1.99 Å [CrO₆ octahedron, angles 79 to 101°]", "Ti": "6 O (2 at 1.93, 2 at 1.98 and 2 at 1.99 Å) [TiO₆ octahedron, angles 79 to 99°]", "Sb": "6 O (4 at 1.98 and 2 at 1.99 Å) [SbO₆ octahedron, angles 79 to 100°]", "O1": "1 Sb at 1.98 Å, 1 Ti at 1.99 Å and 1 Cr at 1.99 Å", "O2": "1 Ti at 1.93 Å, 1 Sb at 1.99 Å and 1 Cr at 1.99 Å", "O3": "1 Sb at 1.98 Å, 1 Ti at 1.98 Å and 1 Cr at 1.99 Å"}, "shortest_distances_of_other_pairs_Å": {"Cr–Ti": 3.0, "Cr–Sb": 3.03, "Ti–Sb": 3.06}, "lowest_mixture_of_other_formulas": [{"formula": "CrSbO4", "space_group": "I4_1md", "share_of_atoms": 0.667, "formation_energy_eV_per_atom": -1.996, "structure_is_by_analogy": true}, {"formula": "TiO2", "space_group": "I4_1/amd", "share_of_atoms": 0.333, "formation_energy_eV_per_atom": -3.301, "structure_is_from": "the Materials Project"}], "energy_above_that_mixture_meV_per_atom": 2}, "notes_on_the_results": {"notes": ["Through its 6 O, Cr shares edges with 1 Ti and 1 Sb, and corners with 4 Ti and 4 Sb. Through its 6 O, Ti shares edges with 1 Cr and 1 Sb, and corners with 4 Cr and 4 Sb. Through its 6 O, Sb shares edges with 1 Cr and 1 Ti, and corners with 4 Cr and 4 Ti.", "The TiO₂ in the mixture lies 8 meV per atom below its usual form, which is in space group P4_2/mnm (COD 9001681).", "Occupations of the d shells' natural orbitals, out of 1 for each spin, with U = 1 eV on Cr and 1.4 eV on Ti: Cr, majority 0.98, 0.97 × 2, 0.30, 0.29 and minority 0.24, 0.23, 0.09 × 2, 0.06; Ti, majority 0.30, 0.29, 0.18, 0.16, 0.11 and minority 0.30, 0.29, 0.17 × 2, 0.11."]}, "run_times": {"relaxation_and_ground_state": ["r²SCAN+U single point, 9 runs: from 11 s (18 atoms, 75 k-points, light settings) to 70 s (18 atoms, 200 k-points, spin-polarised) on 4 vCPUs (AMD EPYC), summing to 5.0 min.", "r²SCAN+U single point, 5 runs (36 atoms, spin-polarised): from 16 s (32 k-points, light settings) to 56 s (100 k-points) on 16 vCPUs (AMD EPYC), summing to 2.5 min.", "r²SCAN+U relaxation (18 atoms, 75 k-points, spin-polarised, 6 steps): 17 s on 16 vCPUs (AMD EPYC).", "r²SCAN+U single point with band energies, 3 runs (36 atoms, spin-polarised): from 17 s (3×3×3 k-mesh, bands at 8 k-points) to 75 s (100 k-points, bands at 39 k-points) on 16 vCPUs (AMD EPYC), summing to 2.3 min.", "r²SCAN+U+SOC single point with band energies (36 atoms, 3×3×3 k-mesh, bands at 8 k-points): 2.4 min on 16 vCPUs (AMD EPYC).", "Together these used 2.3 vCPU-hours."]}}